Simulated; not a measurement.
{"formula": "BaSnO3", "space_group": "R-3", "property": "band gap", "method": {"name": "HSE06, without phonons or spin–orbit coupling, but for the values that name the coupling", "program": "dft"}, "notes": ["HSE06's band edges were sought on its k-mesh, at points where the ground state's bands lie at or near their edges, and where its own levels pointed to a narrower gap. So a place that symmetry doesn't fix is usually taken from those bands, and is only rough.", "The change that spin–orbit coupling makes to the gap is from HSE06 made self-consistent with it.", "Coordinates of k are in the reciprocal axes of the conventional cell."], "structure": {"cell": {"a": 5.69, "c": 17.312}, "sites": [["Ba", "6c", 0, 0, 0.1284], ["Sn", "6c", 0, 0, 0.3389], ["O", "18f", 0.0095, 0.4166, 0.9306]], "relaxed_in": "r²SCAN", "starting_structure": "a calculated one from the Open Quantum Materials Database"}, "values": {"band_gap_eV": 4.42, "gap_type": "indirect", "valence_top_at": "near k = (0.27, −0.22, 0.88)", "conduction_bottom_at": "Γ", "least_direct_gap_eV": 4.81, "least_direct_gap_at": "Γ", "band_gap_with_spin_orbit_eV": 4.41, "least_direct_gap_with_spin_orbit_eV": 4.8}, "measured": ["Measured on BaSnO3 (perovskite, Pm-3m): band gap 3.0 eV (approximate).", "Measured on BaSnO3 (perovskite, Pm-3m): band gap 3.2 eV.", "Measured on BaSnO3 (cubic perovskite, Pm-3m): band gap 2.99 eV (single crystal, 300 K, optical absorption).", "Measured on BaSnO3 (cubic perovskite, Pm-3m): smallest direct gap 3.57 eV (single crystal, 300 K, STEM-EELS).", "Measured on BaSnO3 (Pm-3m): smallest direct gap 3.5 eV (single crystal, onset of direct absorption, approximate, ellipsometry)."], "ground_state": {"method": "r²SCAN", "program": "dft", "energy_above_hull_meV_per_atom": 113, "band_gap_eV": 3.48, "band_gap_with_spin_orbit_eV": 3.48, "magnetic_order": "none"}, "notes_on_the_results": {"notes": ["The remaining notes are on the crystal's structure and ground state.", "The crystal lies 113 meV per atom above another structure of this formula, a measured one (COD 1538370) in space group Pm-3m."], "on_the_method": {"known_error": "In our tests on crystals other than halides to which it gave 4 to 6 eV, HSE06 missed 14 measured band gaps by 0.4 eV on average, nearly always too narrow, and 28 edges of absorption by as much, either way."}}, "run_times": {"this_property": ["HSE06 single point with band energies, 2 runs (10 atoms): 10 s (25 k-points, bands at 2 k-points) and 15 s (50 k-points, bands at 3 k-points) on 16 vCPUs (AMD EPYC).", "HSE06+SOC single point with band energies (10 atoms, 25 k-points, bands at 2 k-points): 58 s on 16 vCPUs (AMD EPYC).", "Together these used 22 vCPU-minutes."]}}